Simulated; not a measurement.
{"formula": "Y3CTe", "space_group": "Cmcm", "property": "magnetic moments under pressure", "method": {"name": "r²SCAN, from cells of slightly less and more volume with the shape and atoms relaxed, at 0 K", "program": "dft", "known_error": "In our tests of r²SCAN on three strongly magnetic metals, the net moment's fall with pressure was within 12% of the measured one in two of them, but three times too small in YFe₂, and in 29 crystals whose d ln m/d ln V was 1 or more, another meta-GGA found no magnetic order in half, and typically differed by a factor of two in the rest."}, "notes": ["The values leave out spin–orbit coupling."], "caution": "Some of these results are doubtful; see the notes after them.", "structure": {"cell": {"a": 3.848, "b": 12.676, "c": 9.645}, "sites": [["Y", "4c", 0, 0.0513, 0.25], ["Y", "8f", 0, 0.378, 0.0473], ["C", "4a", 0, 0, 0], ["Te", "4c", 0, 0.7466, 0.25]], "relaxed_in": "r²SCAN", "starting_structure": "a guess, made by putting other elements into another crystal's structure, and relaxing or resizing it with learned potentials"}, "values": {"log_moment_slope_with_log_volume": null, "hydrostatic_bulk_modulus_GPa": 70.9}, "ground_state": {"method": "r²SCAN", "program": "dft", "energy_above_hull_meV_per_atom": 0, "magnetic_order": "ferromagnetic", "kind_of_order_is_decided_in_this_method": false}, "notes_on_the_results": {"notes": ["With 2% less and more volume (steps of 0.02 in ln V), and the shape and atoms relaxed, in the same magnetic order, the pressure changes by +1.49 and −1.35 GPa, which is a bulk modulus of 70.9 GPa. Each 1% of volume changes a by 0.27%, b by 0.58% and c by 0.16%.", "The integral of the spin density's size, which is 0.13 μB per atom, changes by −2.22% when squeezed and by +5.17% when stretched. Those make no single slope, as where the spin state changes. The squeezed side alone gives a d ln m/d ln V of 1.11 and the stretched side 2.59, and neither counts as a result.", "The remaining notes are on the crystal's structure and ground state.", "The magnetic order is undecided, since a rougher run with opposed spins, which are slight within the atomic spheres, ended near or below parallel spins and wasn't followed up. DFT often gives a metal weak moments that the real one lacks, so this one's may not be real."]}, "run_times": {"this_property": ["r²SCAN relaxation in a fixed cell, 8 runs (10 atoms, 432 k-points, spin-polarised): from 44 s (2 steps) to 62 s (4 steps) on 16 vCPUs (AMD EPYC), summing to 6.8 min."]}}